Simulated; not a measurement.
{"formula": "GdVO4", "space_group": "I4_1/amd", "property": "the elastic constants, and the bulk, shear and Young's moduli", "method": {"name": "small strains, starting from the crystal as relaxed in optB88-vdW", "program": "VASP 6.6.1", "run_in": "optB88-vdW", "as_run": ["VASP strained the relaxed crystal, in optB88-vdW."], "in_general": "The cell is strained slightly along each independent direction, its atoms are relaxed, and the elastic constants are read from the stresses, in the ground state's own method and magnetic order. The moduli are Hill's means for a dense polycrystal at 0 K. They say how a perfect crystal gives at first, and nothing of when it yields or breaks. Our DFT code, VASP or ABINIT gives the forces and stresses, and our own scripts fit the constants to them. Outside our DFT code they also relax the atoms, and they correct VASP's stress for its cutoff."}, "notes": ["VASP strained the relaxed crystal, in optB88-vdW."], "caution": "Some of these results are doubtful; see the notes after them.", "values": {"bulk_modulus_in_GPa": 128, "shear_modulus_in_GPa": 46, "Young's_modulus_in_GPa": 123}, "structure": {"origin_choice": 2, "cell": {"a": 7.234, "c": 6.371}, "sites": [["Gd", "4a", 0, 0.75, 0.125], ["V", "4b", 0, 0.25, 0.375], ["O", "16h", 0, 0.0667, 0.203]], "relaxed_in": "optB88-vdW", "starting_structure": "a measured one from the Crystallography Open Database"}, "notes_on_the_results": {"notes": ["Elastic constants in GPa (atoms relaxed under strains of about 1%, x along a and y in the plane of a and b): C₁₁ = 233, C₁₂ = 44.7, C₁₃ = 81.1, C₃₃ = 292, C₄₄ = 42.9, C₆₆ = 13.6.", "A polycrystal, by Hill's mean: bulk modulus 128 GPa, shear modulus 45.9 GPa, Young's modulus 123 GPa, Poisson's ratio 0.34. The crystal is so anisotropic that the mean is only a rough guide, since Reuss's and Voigt's bounds put the shear modulus between 35.1 and 56.6 GPa."]}, "run_times": {"this_calculation": ["The learned potential PET-OMat, finite-difference Hessian to precondition DFT's relaxation, 5 runs (12 atoms): 10 to 12 s each on 4 vCPUs (Intel Xeon), summing to 56 s.", "VASP, optB88-vdW relaxation in a fixed cell for the elastic constants, 5 runs (12 atoms, 5×5×5 k-mesh, spin-polarised): from 11 min to 20 min (both of those: 3 steps) on 16 vCPUs, summing to 70 min.", "Together these used 19 vCPU-hours."]}}